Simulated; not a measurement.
{"formula": "Mg2WMoO6", "space_group": "P1", "property": "band gap and magnetic moments under pressure", "method": {"name": "r²SCAN+U (U = 3 eV on W and 2.7 eV on Mo), from cells of slightly less and more volume with the shape and atoms relaxed, at 0 K", "program": "dft", "known_error": "In our tests of r²SCAN on nine mostly stiff crystals without moments, the gap's dE/d ln V was on average 1.0 eV from the measured one and its dE/dP 7 meV per GPa, though a soft crystal's error per GPa can be many times that, and those tests say nothing of a magnet's slopes."}, "notes": ["The slopes leave out spin–orbit coupling, which can change them.", "The remaining notes are on the crystal's structure and ground state.", "The gap in r²SCAN+U may be too narrow, but a U on Mo or W can also open a gap in a crystal that is really a metal.", "The magnetic orders were compared without spin–orbit coupling, which is strong on W, and can change which is lowest.", "r²SCAN+U can choose the wrong magnetic order, or give one to a crystal that really has none.", "With a U, an order of the d orbitals can distort a crystal far more than it really does."], "caution": "Some of these results are doubtful; see the notes after them.", "values": {"gap_slope_with_pressure_meV_per_GPa": -2.8, "gap_slope_with_log_volume_eV": 0.52, "least_direct_gap_slope_with_log_volume_eV": 0.36, "log_moment_slope_with_log_volume": 0.2, "hydrostatic_bulk_modulus_GPa": 183}, "structure": {"cell": {"a": 5.17, "b": 5.216, "c": 5.543, "alpha": 62.27, "beta": 63.04, "gamma": 60.61}, "sites": [["Mg", "1a", 0, 0, 0], ["Mg", "1a", 0.4969, 0.5103, 0.5023], ["W", "1a", 0.2894, 0.3057, 0.1165], ["Mo", "1a", 0.7893, 0.8025, 0.6197], ["O", "1a", 0.0829, 0.3977, 0.8455], ["O", "1a", 0.1894, 0.9181, 0.3247], ["O", "1a", 0.3827, 0.69, 0.8361], ["O", "1a", 0.5445, 0.2054, 0.3306], ["O", "1a", 0.6737, 0.104, 0.8343], ["O", "1a", 0.9032, 0.5827, 0.3191]], "relaxed_in": "r²SCAN+U (U = 3 eV on W and 2.7 eV on Mo)", "starting_structure": "a calculated one from the Materials Project"}, "ground_state": {"method": "r²SCAN+U", "program": "dft", "energy_above_hull_meV_per_atom": 59, "band_gap_eV": 1.66, "band_gap_with_spin_orbit_eV": 1.6, "magnetic_order": "antiferromagnetic"}, "notes_on_the_results": {"notes": ["With 2% less and more volume (steps of 0.02 in ln V), and the shape and atoms relaxed, in the same magnetic order, the pressure changes by +3.81 and −3.52 GPa, which is a bulk modulus of 183 GPa. Each 1% of volume changes a by 0.30%, b by 0.34% and c by 0.34%, and the angles too.", "The r²SCAN+U gap changes by −9 meV when squeezed and by +11 meV when stretched, so dE/d ln V is 0.52 eV and dE/dP is −2.8 meV per GPa.", "The least direct gap changes by −5 meV when squeezed and by +9 meV when stretched, so its dE/d ln V is 0.36 eV and its dE/dP is −1.9 meV per GPa. The two sides differ, so that slope is rough.", "The integral of the spin density's size, which is 0.39 μB per atom, changes by −0.39% when squeezed and by +0.40% when stretched, so d ln m/d ln V is 0.20.", "A slope of under 1 eV in the volume is within the method's error, so even its sign is unsure.", "The remaining notes are on the crystal's structure and ground state.", "The crystal's relaxation began in space group R3 with 10 atoms in the primitive cell, and didn't keep that symmetry.", "An estimate puts this formula's other structure higher. It rests on a stored DFT result in the DFT code's r²SCAN+U+rVV10, shifted by a fit to the scale of the DFT code's r²SCAN+U. Only the shift depends on a structure that a learned potential relaxed.", "The lowest calculated mixture of competing phases rests on the fitted energy of W, with which that metal's compounds are usually off by 0.1 eV for each of its atoms, and seldom by over 0.3. Alloys and other metal-rich compounds of W are left out in r²SCAN+U, and one of them might lower the mixture."]}, "run_times": {"this_property": ["r²SCAN+U relaxation in a fixed cell, 9 runs (20 atoms, 196 k-points, spin-polarised): from 54 s (2 steps) to 4.5 min (6 steps) on 16 vCPUs, summing to 19 min.", "r²SCAN+U single point with band energies, 3 runs (20 atoms, 196 k-points, spin-polarised): from 27 s (bands at 95 k-points) to 93 s (bands at 89 k-points) on 16 vCPUs, summing to 3.3 min.", "Together these used 6.0 vCPU-hours."]}}